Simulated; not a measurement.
{"formula": "Sc6FeSn2", "space_group": "P-62m", "property": "magnetic ordering temperature, exchange couplings and magnons", "method": {"name": "r²SCAN linear response, with a classical Monte Carlo", "program": "The DFT code and UppASD 6.0.2"}, "notes": ["The spins are turned slightly, with all the electrons free to relax, and the energy is mapped on E = −Σ J e·e over pairs of unit vectors, so a positive J favours parallel spins.", "The Curie–Weiss temperature is much rougher than an ordering temperature, and can have the wrong sign where couplings compete.", "A coupling's neighbours are the number of such pairs that an atom of its first site has, on average.", "An element's sites are numbered as they come in the structure.", "The values leave out spin–orbit coupling.", "The remaining notes are on the crystal's structure and ground state.", "r²SCAN puts the magnetic metals Cr, Fe and Co too low in energy beside many of their compounds, so one that has been made can seem unstable, most of all where that element is among its competing phases.", "r²SCAN can give a metal moments that are too large, or that the real one lacks, and can choose the wrong order."], "caution": "Some of these results are doubtful; see the notes after them.", "values": {"curie_temperature_K": 447, "mean_field_temperature_K": 577, "curie_weiss_temperature_K": 577, "model_keeps_the_order": true, "magnon_bandwidth_meV": 183, "mean_spins_by_hirshfeld_partitioning_μB": {"Fe": 2.37}, "chief_couplings": [{"pair": "Fe–Fe", "distance_Å": 3.99, "neighbours": 2, "J_meV": 34.4}, {"pair": "Fe–Fe", "distance_Å": 7.66, "neighbours": 6, "J_meV": 6.7}, {"pair": "Fe–Fe", "distance_Å": 7.97, "neighbours": 2, "J_meV": 7.4}, {"pair": "Fe–Fe", "distance_Å": 8.64, "neighbours": 12, "J_meV": 1.3}, {"pair": "Fe–Fe", "distance_Å": 11.06, "neighbours": 12, "J_meV": 0.9}, {"pair": "Fe–Fe", "distance_Å": 11.96, "neighbours": 2, "J_meV": -3.0}]}, "structure": {"cell": {"a": 7.663, "c": 3.986}, "sites": [["Sc", "3f", 0.4015, 0, 0], ["Sc", "3g", 0.7638, 0, 0.5], ["Fe", "1a", 0, 0, 0], ["Sn", "2d", "1/3", "2/3", 0.5]], "relaxed_in": "r²SCAN", "starting_structure": "a calculated one from the Alexandria database"}, "ground_state": {"method": "r²SCAN", "program": "dft", "energy_above_hull_meV_per_atom": 34, "magnetic_order": "ferrimagnetic"}, "notes_on_the_results": {"notes": ["In this calculation it is a metal. The moments on Sc1 (0.50 μB) and Sc2 (0.60 μB) count as induced, and not as spins. Induced moments are by Hirshfeld's partitioning. The spins of Fe are given the atoms' own moments, by Hirshfeld's partitioning, since the DFT code's figure for the moment that turns with each is much smaller, or of the other sign. The magnons depend on that choice, and are rough.", "All of one atom's couplings add up to: Fe +149 meV. The model fades them out between 12 and 24 Å, and each sum is of the faded ones, though the chief couplings are given whole.", "In the model this order is stable against every small turn, so no spiral, canting or other order lies lower.", "The magnons are from linear spin-wave theory without anisotropy, and the stiffness D of ħω = Dq² is 2140 meV Å², the geometric mean of three principal values that run from 2000 to 2500. That is an exchange stiffness A of 4.7 pJ/m. The stiffness is for the crystal's own net moment, which is 0.47 times the sum of the model's spins. With the two so far apart, neither stiffness is given as a value. The higher magnons would be broadened by the electrons' spin flips.", "The response is on a k-mesh of 637 points, with a smearing of 0.1 eV.", "A metal's distant couplings converge slowly. In our test on 142 metals of up to 16 atoms, by the force theorem, a k-mesh 1.5 times as fine, with the couplings faded out by 36 Å, changed the mean-field temperature by a median 1%. It changed those stiffnesses and magnon speeds that we would give as values by a median 3%, and one in ten by over 14%, and it reversed the order's stability against small turns in 9 of the metals."]}, "run_times": {"this_property": ["r²SCAN single point (9 atoms, 112 k-points, spin-polarised, light settings): 14 s on 4 vCPUs (AMD EPYC).", "r²SCAN single point with exchange couplings (9 atoms, 637 k-points, spin-polarised): 7.8 min on 16 vCPUs (Intel Xeon).", "UppASD, classical Heisenberg Monte Carlo temperature scan with the model's ground state and spin waves (1 spin and 150 couplings per cell, supercells of some thousands of spins): 2.0 min on 2 vCPUs (AMD EPYC).", "Together these used 2.2 vCPU-hours."]}}